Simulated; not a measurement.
{"series": "Responses to fields and strains: GaN with 8 X on cation sites and 8 Ti on cation sites, in a cell of 48 formula units, as a film at +2% strain", "what_changes": "the element X", "about": "These values are gathered from the members' own records, and the series may have further members that aren't given here. A pair of members is compared in the methods that have both. The methods disagree on it if two put it in opposite orders, each by more than any stated margin, and it's otherwise too close to tell if one is within that margin. Signs are counted likewise. A percentage is null where the mean size is within the margin. Agreement between methods doesn't show that they're right.", "quantities": [{"quantity": "the wurtzite phase's static permittivity along c", "methods_and_checks": ["DFT, for one domain at 0 K, from structures that the learned potential PET-MAD proposed. Each functional has its own relaxations. Against measurements, the static permittivity of stress-free cells in r²SCAN+rVV10 had errors of +0 to +1% (2 values) in GaN."], "members": [{"member": "Mg", "r²SCAN+rVV10": 13.26, "r²SCAN": 13.32, "PBEsol": 14.29, "LDA": 13.86}, {"member": "Ca", "r²SCAN+rVV10": 14.31, "r²SCAN": 14.53, "PBEsol": 15.41, "LDA": 14.87}, {"member": "Zn", "r²SCAN+rVV10": 13.95, "r²SCAN": 14.04, "PBEsol": 15.08, "LDA": 14.59}], "agreement": {"margin": 0.05, "all methods": {"on_each_member's_sign": {"agree": 3, "disagree": 0}, "on_each_pair's_order": {"agree": 3, "disagree": 0}}, "r²SCAN against r²SCAN+rVV10": {"on_each_member's_sign": {"agree": 3, "disagree": 0}, "on_each_pair's_order": {"agree": 3, "disagree": 0}, "mean_difference": 0.123, "mean_absolute_difference_as_percent_of_the_mean_size": 0.9, "mean_absolute_difference_in_changes_between_members_as_percent_of_their_mean_size": 15.2}, "PBEsol against r²SCAN+rVV10": {"on_each_member's_sign": {"agree": 3, "disagree": 0}, "on_each_pair's_order": {"agree": 3, "disagree": 0}, "mean_difference": 1.09, "mean_absolute_difference_as_percent_of_the_mean_size": 7.9, "mean_absolute_difference_in_changes_between_members_as_percent_of_their_mean_size": 9.5}, "LDA against r²SCAN+rVV10": {"on_each_member's_sign": {"agree": 3, "disagree": 0}, "on_each_pair's_order": {"agree": 3, "disagree": 0}, "mean_difference": 0.6, "mean_absolute_difference_as_percent_of_the_mean_size": 4.3, "mean_absolute_difference_in_changes_between_members_as_percent_of_their_mean_size": 7.6}}}, {"quantity": "the wurtzite phase's e33, in C/m²", "methods_and_checks": ["DFT, for one domain at 0 K, from structures that the learned potential PET-MAD proposed. Each functional has its own relaxations. This quantity wasn't checked against measurements in GaN."], "members": [{"member": "Mg", "r²SCAN+rVV10": 1.64, "r²SCAN": 1.54, "PBEsol": 1.63, "LDA": 1.73}, {"member": "Ca", "r²SCAN+rVV10": 1.52, "r²SCAN": 1.41, "PBEsol": 1.54, "LDA": 1.67}, {"member": "Zn", "r²SCAN+rVV10": 1.41, "r²SCAN": 1.31, "PBEsol": 1.41, "LDA": 1.51}], "agreement": {"margin": 0.015, "all methods": {"on_each_member's_sign": {"agree": 3, "disagree": 0}, "on_each_pair's_order": {"agree": 3, "disagree": 0}}, "r²SCAN against r²SCAN+rVV10": {"on_each_member's_sign": {"agree": 3, "disagree": 0}, "on_each_pair's_order": {"agree": 3, "disagree": 0}, "mean_difference": -0.103, "mean_absolute_difference_as_percent_of_the_mean_size": 6.8, "mean_absolute_difference_in_changes_between_members_as_percent_of_their_mean_size": 4.3}, "PBEsol against r²SCAN+rVV10": {"on_each_member's_sign": {"agree": 3, "disagree": 0}, "on_each_pair's_order": {"agree": 3, "disagree": 0}, "mean_difference": 0.00333, "mean_absolute_difference_as_percent_of_the_mean_size": 0.7, "mean_absolute_difference_in_changes_between_members_as_percent_of_their_mean_size": 13.0}, "LDA against r²SCAN+rVV10": {"on_each_member's_sign": {"agree": 3, "disagree": 0}, "on_each_pair's_order": {"agree": 3, "disagree": 0}, "mean_difference": 0.113, "mean_absolute_difference_as_percent_of_the_mean_size": 7.4, "mean_absolute_difference_in_changes_between_members_as_percent_of_their_mean_size": 26.1}}}, {"quantity": "the wurtzite phase's d33 with its plane clamped, in pm/V", "methods_and_checks": ["DFT, for one domain at 0 K, from structures that the learned potential PET-MAD proposed. Each functional has its own relaxations. This quantity wasn't checked against measurements in GaN."], "members": [{"member": "Mg", "r²SCAN+rVV10": 6.67, "r²SCAN": 6.26, "PBEsol": 7.06, "LDA": 7.15}, {"member": "Ca", "r²SCAN+rVV10": 7.11, "r²SCAN": 6.64, "PBEsol": 7.74, "LDA": 7.93}, {"member": "Zn", "r²SCAN+rVV10": 5.08, "r²SCAN": 4.74, "PBEsol": 5.35, "LDA": 5.41}], "agreement": {"margin": 0.05, "all methods": {"on_each_member's_sign": {"agree": 3, "disagree": 0}, "on_each_pair's_order": {"agree": 3, "disagree": 0}}, "r²SCAN against r²SCAN+rVV10": {"on_each_member's_sign": {"agree": 3, "disagree": 0}, "on_each_pair's_order": {"agree": 3, "disagree": 0}, "mean_difference": -0.407, "mean_absolute_difference_as_percent_of_the_mean_size": 6.5, "mean_absolute_difference_in_changes_between_members_as_percent_of_their_mean_size": 6.4}, "PBEsol against r²SCAN+rVV10": {"on_each_member's_sign": {"agree": 3, "disagree": 0}, "on_each_pair's_order": {"agree": 3, "disagree": 0}, "mean_difference": 0.43, "mean_absolute_difference_as_percent_of_the_mean_size": 6.8, "mean_absolute_difference_in_changes_between_members_as_percent_of_their_mean_size": 17.7}, "LDA against r²SCAN+rVV10": {"on_each_member's_sign": {"agree": 3, "disagree": 0}, "on_each_pair's_order": {"agree": 3, "disagree": 0}, "mean_difference": 0.543, "mean_absolute_difference_as_percent_of_the_mean_size": 8.6, "mean_absolute_difference_in_changes_between_members_as_percent_of_their_mean_size": 24.1}}}, {"quantity": "the wurtzite phase's thickness coupling kt², in %", "methods_and_checks": ["DFT, for one domain at 0 K, from structures that the learned potential PET-MAD proposed. Each functional has its own relaxations. This quantity wasn't checked against measurements in GaN."], "members": [{"member": "Mg", "r²SCAN+rVV10": 8.5, "r²SCAN": 7.6, "PBEsol": 8.3, "LDA": 9.2}, {"member": "Ca", "r²SCAN+rVV10": 7.8, "r²SCAN": 6.8, "PBEsol": 8.1, "LDA": 9.1}, {"member": "Zn", "r²SCAN+rVV10": 5.5, "r²SCAN": 4.8, "PBEsol": 5.3, "LDA": 5.9}], "agreement": {"margin": 0.15, "all methods": {"on_each_member's_sign": {"agree": 3, "disagree": 0}, "on_each_pair's_order": {"agree": 2, "disagree": 0, "too_close_to_tell": 1}}, "r²SCAN against r²SCAN+rVV10": {"on_each_member's_sign": {"agree": 3, "disagree": 0}, "on_each_pair's_order": {"agree": 3, "disagree": 0}, "mean_difference": -0.867, "mean_absolute_difference_as_percent_of_the_mean_size": 11.9, "mean_absolute_difference_in_changes_between_members_as_percent_of_their_mean_size": 10.0}, "PBEsol against r²SCAN+rVV10": {"on_each_member's_sign": {"agree": 3, "disagree": 0}, "on_each_pair's_order": {"agree": 3, "disagree": 0}, "mean_difference": -0.0333, "mean_absolute_difference_as_percent_of_the_mean_size": 3.2, "mean_absolute_difference_in_changes_between_members_as_percent_of_their_mean_size": 16.7}, "LDA against r²SCAN+rVV10": {"on_each_member's_sign": {"agree": 3, "disagree": 0}, "on_each_pair's_order": {"agree": 2, "disagree": 0, "too_close_to_tell": 1}, "mean_difference": 0.8, "mean_absolute_difference_as_percent_of_the_mean_size": 11.0, "mean_absolute_difference_in_changes_between_members_as_percent_of_their_mean_size": 30.0}}}, {"quantity": "the wurtzite phase's C33, in GPa", "methods_and_checks": ["DFT, for one domain at 0 K, from structures that the learned potential PET-MAD proposed. Each functional has its own relaxations. Against measurements, the stiffness of stress-free cells in r²SCAN+rVV10 had errors of −2 to +5% (5 values) in GaN."], "members": [{"member": "Mg", "r²SCAN+rVV10": 245.0, "r²SCAN": 246.0, "PBEsol": 230.0, "LDA": 243.0}, {"member": "Ca", "r²SCAN+rVV10": 213.0, "r²SCAN": 212.0, "PBEsol": 199.0, "LDA": 210.0}, {"member": "Zn", "r²SCAN+rVV10": 277.0, "r²SCAN": 277.0, "PBEsol": 263.0, "LDA": 279.0}], "agreement": {"margin": 1.5, "all methods": {"on_each_member's_sign": {"agree": 3, "disagree": 0}, "on_each_pair's_order": {"agree": 3, "disagree": 0}}, "r²SCAN against r²SCAN+rVV10": {"on_each_member's_sign": {"agree": 3, "disagree": 0}, "on_each_pair's_order": {"agree": 3, "disagree": 0}, "mean_difference": 0.0, "mean_absolute_difference_as_percent_of_the_mean_size": 0.3, "mean_absolute_difference_in_changes_between_members_as_percent_of_their_mean_size": 3.1}, "PBEsol against r²SCAN+rVV10": {"on_each_member's_sign": {"agree": 3, "disagree": 0}, "on_each_pair's_order": {"agree": 3, "disagree": 0}, "mean_difference": -14.3, "mean_absolute_difference_as_percent_of_the_mean_size": 5.9, "mean_absolute_difference_in_changes_between_members_as_percent_of_their_mean_size": 1.6}, "LDA against r²SCAN+rVV10": {"on_each_member's_sign": {"agree": 3, "disagree": 0}, "on_each_pair's_order": {"agree": 3, "disagree": 0}, "mean_difference": -1.0, "mean_absolute_difference_as_percent_of_the_mean_size": 1.0, "mean_absolute_difference_in_changes_between_members_as_percent_of_their_mean_size": 7.8}}}]}